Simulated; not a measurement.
{"subject": "A step of wet etching: the Ge–Si bond of GeHF₂–SiH₃, attacked in water by HO₂⁻, as an oxidant, with 3 further water molecules", "context": "The cluster is a free molecule that stands for one site of SiGe, with no lattice to hold it. The etchant is met in the SC-1 clean. Clusters and etchants are crossed systematically, so this needn't be a workable etch, and one step's rate isn't a film's etch rate.", "cluster_smiles": "[F][GeH:1]([F])[SiH3:2]", "etchant_smiles": "[O-:3][OH:4]", "numbered_atoms": "1 is the centre, 2 leaves it, and 3 or an atom like it attacks, and parts from 4. Protons on N, O, S and halogens are free to move, so the names are of the starting forms.", "total_charge": -1, "method": {"search": "A learned potential (OrbMol-v2), with a correction for the solvent that we fitted to DFT, searched at random for the complexes, intermediates and saddles, with protons passing directly or by way of the other molecules. It kept only paths on which the named etchant breaks the named bond, though a water may bind the centre too, and which leave the cluster's other bonds whole. So an attack by another of the molecules, on another bond or on a capping group may be faster. Most of that search ran on a quicker network that we taught to copy the potential, which then refined the lowest. A further search sought only a 1,2-shift, in which the oxidant's O binds one end of the bond, and the other end moves on to it as the oxidant splits. All structures are closed shells, so no path by way of radicals, or of the solid's own electrons and holes, was searched.", "structures_and_vibrations": "B3LYP-D4 in PySCF, in a C-PCM continuum of water with SMD's radii (but at least 2 Å for metals), then converged the lowest candidates, followed each saddle downhill to both its ends by relaxations in short steps, and gave the vibrations, by differences of its forces. Its basis is def2-SVP on H to F, and def2-TZVP on heavier atoms without the main groups' f functions, with diffuse functions on N, chalcogens and halogens. Every structure, vibration and energy here is from DFT or beyond. ", "energies": "Final energies are single points by PySCF, in the def2-TZVPD basis with density fitting, in SMD's continuum of water at 25 °C, with SMD18's radii for Br and I and at least 2 Å for each metal. Elements past Kr have def2's scalar-relativistic core potentials, and there is no other relativity, no spin–orbit coupling and no counterpoise correction. The second continuum is C-PCM, with 1.2 times the van der Waals radii (1.32 Å for H, and at least 2.4 Å for metals) and no surface tensions. The values in a vacuum are on the same structures. There most ions with two or more negative charges don't bind their last electrons, which only the basis holds in. CCSD(T) is a composite estimate of its basis limit in a vacuum, with ωB97M-V's solvation energy added: Hartree–Fock in quadruple zeta, MP2's correlation extrapolated from triple and quadruple zeta (both by PySCF), and Psi4's DLPNO-CCSD(T) less its local MP2 in triple zeta, with its normal cut-offs, but for a tight one on pairs and looser ones on triples. The bases are jun-cc-pV(n+d)Z for H, B to F and Al to Cl, cc-pwCVnZ for the d block, and aug-cc-pwCVnZ less its highest diffuse shell for the heavier p block, with core potentials from Cu on. The d block's outer cores and the heavier p block's d shells are correlated, and other cores are frozen. On 14 small reactions of ours, the local approximation was 0.014 eV (0.6% of their mean size) from canonical CCSD(T) on average, and at most 0.04 eV (3%), and bound every complex a little too weakly.", "charges_and_bond_orders": "Charges, Wiberg's bond orders (both in intrinsic atomic orbitals) and frontier levels are ωB97M-V's in SMD. Atoms are numbered by their lines in that point's own structure, and angles are in degrees.", "free_energies": "A free energy adds to each method's energy the zero-point and thermal terms of a rigid rotor and harmonic oscillator, with Grimme's free-rotor entropy for soft modes, at 1 mol/L. Each state is the lowest arrangement that was found for it, with no symmetry number or entropy of conformers, so values are for one bond. Changes of conformer and of hydrogen bonds, the moves of protons away from an intermediate's centre or within the reactants' and products' complexes, and a metal's uptake of water are all taken to be fast.", "barriers_and_rates": "The barrier is the largest rise in free energy along the path, from the separate reactants, their complex, or any intermediate that is reached before that rise's top. B3LYP-D4, with estimated thermal terms, judges which minima off the path are so reached. But where such a minimum seemed deep enough to raise the barrier, and its way in lay within about 30 kJ/mol of that top, ωB97M-V at 25 °C settles it for all methods. Every method's barrier is along the path that is lowest by ωB97M-V, which needn't be its own lowest. Rates are Eyring's, with no tunnelling or recrossing. The continuum is that of pure water at 25 °C at every temperature, which is a rough stand-in for a hot or concentrated bath, and its own entropy is counted in the energy. Bringing molecules together costs a gas's entropy here, so a barrier from the separate reactants probably grows too fast with temperature, by roughly 15 kJ/mol in 100 K, and these rates give no reliable activation energy."}, "known_errors": "These calculations missed their check against measurements, in every method. On 31 measured rates of molecules in water, ωB97M-V's barriers are 13 kJ/mol (17%) off on average, which is over a hundredfold in rate. It orders 49 of 53 clearly different pairs of molecules' rates rightly, but its differences are about as far off as the measured ones are large. Against 19 etch rates of Si, Ge and their compounds, each taken as one site's barrier, it's 27 kJ/mol (30%) off, and orders only 16 of 21 clear pairs rightly, so it doesn't predict selectivities. Its 22 activation energies are 30 kJ/mol (51%) too low on average. No molecule tested an oxidation, fluoride's attack on Si, or any bond of Si or Ge but Si–O, and nothing tested HfO₂, ZrO₂, a low-k film or any III–V compound but AlN. For bonds of Ge, ωB97M-V rightly makes SiGe slower than Si in TMAH, but with a barrier 40 kJ/mol (46%) too high. That of Ge in H₂O₂ is 57 (83%) too high, which wrongly makes it slower than Si there, though it really etches far faster. In our oxidations by peroxides, ωB97M-V is on average 14 kJ/mol (about 12% of the barrier) above CCSD(T) at 100 highest saddles whose O–O is over 1.7 Å, by up to 49, but on average level with it at 292 shorter ones. So a barrier with a long O–O is probably too high, and its choice between two mechanisms with unlike O–O lengths is unreliable. The products' complex is the lowest oxidised form that was found, which may lie further steps beyond the last saddle. In our own tests, three new searches in place of the one, with an earlier and less thorough way of following them up, moved 102 barriers by 4 kJ/mol (6%) on average, 13 of them by over 10, and by at most 26. Converging and vibrating the structures again in a triple-zeta basis on every atom moved 21 smaller cases' barriers by 1.2 kJ/mol (1.4%) on average, and by at most 4. The forces leave out the grid's response. Adding it, on a finer grid, moved 34 structures' free energies by 0.3 kJ/mol on average (0.4% of a typical barrier), and by at most 3.", "separate_reactants": {"about": "The zero of every level is the cluster alone at 1 mol/L, and the etchant together with its waters at 1 mol/L, each in the continuum. The etchant's waters are arranged as in a further search, for forms with fewer hydrogen bonds, whose softer vibrations lower the free energy. ", "cluster": {"centre": "Ge2", "centre's_charge": 1.15, "centre's_neighbours": [{"atoms": "Ge2–Si4", "group": "SiH₃, which leaves", "length_ang": 2.399, "bond_order": 0.94, "charge": 0.45}, {"atoms": "Ge2–F1", "group": "F", "length_ang": 1.792, "bond_order": 0.61, "charge": -0.59, "hydrogen_bonds_accepted": 0, "angle_from_the_leaving_atom": 108}, {"atoms": "Ge2–F3", "group": "F", "length_ang": 1.792, "bond_order": 0.61, "charge": -0.59, "hydrogen_bonds_accepted": 0, "angle_from_the_leaving_atom": 108}, {"atoms": "Ge2–H5", "group": "H", "length_ang": 1.532, "bond_order": 0.91, "charge": -0.08, "angle_from_the_leaving_atom": 128}], "highest_filled_eV": -10.631, "lowest_empty_eV": 1.048}, "etchant_with_its_waters": {"molecules": "HO₂⁻ + 3 H₂O", "highest_filled_eV": -8.871, "imaginary_modes_counted_as_real_per_cm": ["54i"]}}, "mechanism": "oxidation in several steps", "lowest_path_found": [{"point": "the reactants' complex", "molecules": "GeSiH₄F₂ + HO₂⁻ + 3 H₂O", "free_energy_at_25_C_kJ_per_mol": {"ωB97M-V": 24.6, "PBE0-D3(BJ)": 31.9, "r²SCAN-D4": 24.5, "LC-ωPBE-D3(BJ)": 31.7, "ωB97M-V in C-PCM": 17.0}, "energy_without_thermal_terms_by_ωB97M-V_kJ_per_mol": -42.7, "centre": "Ge2", "centre's_charge": 1.09, "centre's_neighbours": [{"atoms": "Ge2–Si4", "group": "SiH₃, which leaves", "length_ang": 2.379, "bond_order": 0.94, "charge": 0.45}, {"atoms": "Ge2–F1", "group": "F", "length_ang": 1.816, "bond_order": 0.57, "charge": -0.61, "hydrogen_bonds_accepted": 0, "angle_from_the_leaving_atom": 108}, {"atoms": "Ge2–F3", "group": "F", "length_ang": 1.826, "bond_order": 0.55, "charge": -0.62, "hydrogen_bonds_accepted": 0, "angle_from_the_leaving_atom": 106}, {"atoms": "Ge2–H10", "group": "H", "length_ang": 1.524, "bond_order": 0.9, "charge": -0.1, "angle_from_the_leaving_atom": 135}]}, {"point": "held point 1", "what": "No lower saddle was found for this part, in which Ge2–O5 forms. In its place this is the structure relaxed with Ge2–O5 held apart, from which DFT falls to the bonded side when it's let go.", "force_left_on_that_bond_eV_per_ang": 0.09, "free_energy_at_25_C_kJ_per_mol": {"ωB97M-V": 32.8, "PBE0-D3(BJ)": 36.3, "r²SCAN-D4": 31.4, "LC-ωPBE-D3(BJ)": 37.0, "ωB97M-V in C-PCM": 30.0}, "energy_without_thermal_terms_by_ωB97M-V_kJ_per_mol": -28.6, "centre": "Ge2", "centre's_charge": 1.12, "centre's_neighbours": [{"atoms": "Ge2–Si4", "group": "SiH₃, which leaves", "length_ang": 2.394, "bond_order": 0.94, "charge": 0.45}, {"atoms": "Ge2–F1", "group": "F", "length_ang": 1.799, "bond_order": 0.61, "charge": -0.6, "hydrogen_bonds_accepted": 0, "angle_from_the_leaving_atom": 106}, {"atoms": "Ge2–F3", "group": "F", "length_ang": 1.805, "bond_order": 0.59, "charge": -0.58, "hydrogen_bonds_accepted": 1, "angle_from_the_leaving_atom": 108}, {"atoms": "Ge2–O5", "group": "O(O)", "length_ang": 3.457, "bond_order": 0, "charge": -0.55, "hydrogen_bonds_accepted": 3, "angle_from_the_leaving_atom": 76}, {"atoms": "Ge2–H10", "group": "H", "length_ang": 1.528, "bond_order": 0.91, "charge": -0.08, "angle_from_the_leaving_atom": 132}], "other_imaginary_modes_counted_as_real_per_cm": ["58i"]}, {"point": "intermediate 1", "what": "an adduct", "molecules": "GeSiH₅O₂F₂⁻ + 3 H₂O", "free_energy_at_25_C_kJ_per_mol": {"ωB97M-V": -15.0, "PBE0-D3(BJ)": -11.4, "r²SCAN-D4": -20.1, "LC-ωPBE-D3(BJ)": -8.1, "ωB97M-V in C-PCM": -25.3}, "energy_without_thermal_terms_by_ωB97M-V_kJ_per_mol": -94.6, "centre": "Ge2", "centre's_charge": 1.07, "centre's_neighbours": [{"atoms": "Ge2–Si4", "group": "SiH₃, which leaves", "length_ang": 2.391, "bond_order": 0.94, "charge": 0.4}, {"atoms": "Ge2–F1", "group": "F", "length_ang": 1.982, "bond_order": 0.37, "charge": -0.65, "hydrogen_bonds_accepted": 1, "angle_from_the_leaving_atom": 86}, {"atoms": "Ge2–F3", "group": "F", "length_ang": 1.916, "bond_order": 0.43, "charge": -0.69, "hydrogen_bonds_accepted": 0, "angle_from_the_leaving_atom": 94}, {"atoms": "Ge2–O5", "group": "O(O)", "length_ang": 1.88, "bond_order": 0.64, "charge": -0.5, "hydrogen_bonds_accepted": 1, "angle_from_the_leaving_atom": 116}, {"atoms": "Ge2–H10", "group": "H", "length_ang": 1.535, "bond_order": 0.9, "charge": -0.12, "angle_from_the_leaving_atom": 131}]}, {"point": "saddle 1", "what": "Between the two ends of its descents, Si4–O5 forms, Ge2–Si4 breaks and Ge2–O5 breaks.", "unstable_mode_per_cm": "107i", "that_mode_mostly_changes": ["Si4–O5"], "free_energy_at_25_C_kJ_per_mol": {"ωB97M-V": 33.8, "PBE0-D3(BJ)": 32.0, "r²SCAN-D4": 17.8, "LC-ωPBE-D3(BJ)": 50.6, "ωB97M-V in C-PCM": 20.3}, "energy_without_thermal_terms_by_ωB97M-V_kJ_per_mol": -46.2, "centre": "Ge2", "centre's_charge": 1.07, "centre's_neighbours": [{"atoms": "Ge2–Si4", "group": "SiH₃(O), which leaves", "length_ang": 2.439, "bond_order": 0.79, "charge": 0.54}, {"atoms": "Ge2–F1", "group": "F", "length_ang": 1.863, "bond_order": 0.49, "charge": -0.65, "hydrogen_bonds_accepted": 0, "angle_from_the_leaving_atom": 107}, {"atoms": "Ge2–F3", "group": "F", "length_ang": 1.833, "bond_order": 0.55, "charge": -0.59, "hydrogen_bonds_accepted": 1, "angle_from_the_leaving_atom": 113}, {"atoms": "Ge2–O5", "group": "O(O)(Si)", "length_ang": 2.092, "bond_order": 0.41, "charge": -0.58, "hydrogen_bonds_accepted": 0, "angle_from_the_leaving_atom": 55}, {"atoms": "Ge2–H10", "group": "H", "length_ang": 1.542, "bond_order": 0.9, "charge": -0.12, "angle_from_the_leaving_atom": 135}], "other_changing_bonds": [{"atoms": "Si4–O5", "length_ang": 2.109, "bond_order": 0.28}]}, {"point": "intermediate 2", "what": "an intermediate with the bond broken and nothing in its place", "molecules": "GeHF₂⁻ + SiH₄O₂ + 3 H₂O", "free_energy_at_25_C_kJ_per_mol": {"ωB97M-V": -45.5, "PBE0-D3(BJ)": -26.7, "r²SCAN-D4": -33.6, "LC-ωPBE-D3(BJ)": -11.3, "ωB97M-V in C-PCM": -61.1}, "energy_without_thermal_terms_by_ωB97M-V_kJ_per_mol": -123.6, "centre": "Ge2", "centre's_charge": 0.58, "centre's_neighbours": [{"atoms": "Ge2–Si4", "group": "SiH₃(O), which leaves", "length_ang": 4.533, "bond_order": 0, "charge": 1.01}, {"atoms": "Ge2–F1", "group": "F", "length_ang": 1.916, "bond_order": 0.52, "charge": -0.62, "hydrogen_bonds_accepted": 1, "angle_from_the_leaving_atom": 95}, {"atoms": "Ge2–F3", "group": "F", "length_ang": 1.916, "bond_order": 0.52, "charge": -0.62, "hydrogen_bonds_accepted": 1, "angle_from_the_leaving_atom": 76}, {"atoms": "Ge2–H10", "group": "H", "length_ang": 1.622, "bond_order": 0.91, "charge": -0.2, "angle_from_the_leaving_atom": 16}]}, {"point": "saddle 2", "what": "Between the two ends of its descents, Ge2–O5 forms and O5–O6 breaks.", "unstable_mode_per_cm": "428i", "that_mode_mostly_changes": ["O5–O6", "Ge2–O5"], "free_energy_at_25_C_kJ_per_mol": {"ωB97M-V": 4.6, "PBE0-D3(BJ)": 12.9, "r²SCAN-D4": -17.6, "LC-ωPBE-D3(BJ)": 49.4, "ωB97M-V in C-PCM": -9.5}, "energy_without_thermal_terms_by_ωB97M-V_kJ_per_mol": -62.7, "centre": "Ge2", "centre's_charge": 0.64, "centre's_neighbours": [{"atoms": "Ge2–Si4", "group": "SiH₃(O), which leaves", "length_ang": 4.563, "bond_order": 0, "charge": 1.02}, {"atoms": "Ge2–F1", "group": "F", "length_ang": 1.902, "bond_order": 0.52, "charge": -0.62, "hydrogen_bonds_accepted": 1, "angle_from_the_leaving_atom": 71}, {"atoms": "Ge2–F3", "group": "F", "length_ang": 1.873, "bond_order": 0.56, "charge": -0.65, "hydrogen_bonds_accepted": 0, "angle_from_the_leaving_atom": 73}, {"atoms": "Ge2–O5", "group": "OH(O)", "length_ang": 2.572, "bond_order": 0.19, "charge": -0.41, "hydrogen_bonds_accepted": 0, "angle_from_the_leaving_atom": 27}, {"atoms": "Ge2–H10", "group": "H", "length_ang": 1.624, "bond_order": 0.88, "charge": -0.21, "angle_from_the_leaving_atom": 157}], "other_changing_bonds": [{"atoms": "O5–O6", "length_ang": 1.615, "bond_order": 0.84}], "other_imaginary_modes_counted_as_real_per_cm": ["22i"]}, {"point": "the products' complex", "molecules": "GeSiH₅O₂F₂⁻ + 3 H₂O", "free_energy_at_25_C_kJ_per_mol": {"ωB97M-V": -496.2, "PBE0-D3(BJ)": -470.8, "r²SCAN-D4": -490.2, "LC-ωPBE-D3(BJ)": -485.2, "ωB97M-V in C-PCM": -509.0}, "energy_without_thermal_terms_by_ωB97M-V_kJ_per_mol": -579.9, "centre": "Ge2", "centre's_charge": 1.54, "centre's_neighbours": [{"atoms": "Ge2–Si4", "group": "SiH₃(O), which leaves", "length_ang": 3.117, "bond_order": 0, "charge": 1.02}, {"atoms": "Ge2–F1", "group": "F", "length_ang": 1.889, "bond_order": 0.45, "charge": -0.63, "hydrogen_bonds_accepted": 1}, {"atoms": "Ge2–F3", "group": "F", "length_ang": 1.902, "bond_order": 0.44, "charge": -0.66, "hydrogen_bonds_accepted": 0}, {"atoms": "Ge2–O6", "group": "OH", "length_ang": 1.814, "bond_order": 0.71, "charge": -0.84, "hydrogen_bonds_accepted": 1}, {"atoms": "Ge2–O9", "group": "O(Si)", "length_ang": 1.812, "bond_order": 0.67, "charge": -0.97, "hydrogen_bonds_accepted": 1}, {"atoms": "Ge2–H10", "group": "H", "length_ang": 1.525, "bond_order": 0.86, "charge": -0.12}]}], "barrier": {"at_25_C_kJ_per_mol": {"ωB97M-V": 59.6, "PBE0-D3(BJ)": 59.4, "r²SCAN-D4": 59.9, "LC-ωPBE-D3(BJ)": 72.4, "ωB97M-V in C-PCM": 67.1}, "range_over_the_methods_kJ_per_mol": 13.0, "that_range_as_percent_of_ωB97M-V's_barrier": 22, "by_ωB97M-V_it_runs": "from intermediate 3, a side well that is reached more easily than that top, to saddle 1", "its_parts_by_ωB97M-V_kJ_per_mol": {"energy_in_a_vacuum": 25.0, "the_continuum": 32.8, "zero_point_energy": -1.9, "thermal_enthalpy": -2.2, "minus_T_times_entropy": 6.0}, "the_same_rise_by_the_structures'_B3LYP-D4_kJ_per_mol": 61.5}, "rates": [{"celsius": 25, "barrier_by_ωB97M-V_kJ_per_mol": 59.6, "log10_of_the_rate_per_second_with_1_mol_per_L_of_etchant": {"ωB97M-V": 2.3, "PBE0-D3(BJ)": 2.4, "r²SCAN-D4": 2.3, "LC-ωPBE-D3(BJ)": 0.1, "ωB97M-V in C-PCM": 1.0}, "log10_of_the_dilute_rate_constant_from_the_separate_reactants_by_ωB97M-V_L_per_mol_s": 6.9}, {"celsius": 80, "barrier_by_ωB97M-V_kJ_per_mol": 60.5, "log10_of_the_rate_per_second_with_1_mol_per_L_of_etchant": {"ωB97M-V": 3.9, "PBE0-D3(BJ)": 4.2, "r²SCAN-D4": 4.2, "LC-ωPBE-D3(BJ)": 2.0, "ωB97M-V in C-PCM": 3.1}}], "other_minima": [{"point": "intermediate 3", "what": "an adduct", "molecules": "GeSiH₅OF₂⁻ + H₂O₂ + 2 H₂O", "free_energy_at_25_C_kJ_per_mol": {"ωB97M-V": -25.9, "PBE0-D3(BJ)": -23.1, "r²SCAN-D4": -28.5, "LC-ωPBE-D3(BJ)": -21.8, "ωB97M-V in C-PCM": -37.1}, "energy_without_thermal_terms_by_ωB97M-V_kJ_per_mol": -103.9, "centre": "Ge2", "centre's_charge": 1.06, "centre's_neighbours": [{"atoms": "Ge2–Si4", "group": "SiH₃, which leaves", "length_ang": 2.387, "bond_order": 0.94, "charge": 0.41}, {"atoms": "Ge2–F1", "group": "F", "length_ang": 1.97, "bond_order": 0.38, "charge": -0.65, "hydrogen_bonds_accepted": 1, "angle_from_the_leaving_atom": 94}, {"atoms": "Ge2–F3", "group": "F", "length_ang": 2.014, "bond_order": 0.35, "charge": -0.66, "hydrogen_bonds_accepted": 1, "angle_from_the_leaving_atom": 86}, {"atoms": "Ge2–O9", "group": "OH", "length_ang": 1.824, "bond_order": 0.73, "charge": -0.85, "hydrogen_bonds_accepted": 1, "angle_from_the_leaving_atom": 117}, {"atoms": "Ge2–H10", "group": "H", "length_ang": 1.53, "bond_order": 0.91, "charge": -0.11, "angle_from_the_leaving_atom": 132}]}, {"point": "intermediate 4", "what": "an intermediate with the bond whole", "molecules": "GeSiH₅O₂F₂⁻ + 3 H₂O", "free_energy_at_25_C_kJ_per_mol": {"ωB97M-V": 3.0, "PBE0-D3(BJ)": 10.4, "r²SCAN-D4": 0.2, "LC-ωPBE-D3(BJ)": 28.5, "ωB97M-V in C-PCM": -9.4}, "energy_without_thermal_terms_by_ωB97M-V_kJ_per_mol": -68.0, "centre": "Ge2", "centre's_charge": 0.78, "centre's_neighbours": [{"atoms": "Ge2–Si4", "group": "SiH₃(O), which leaves", "length_ang": 2.815, "bond_order": 0.39, "charge": 0.84}, {"atoms": "Ge2–F1", "group": "F", "length_ang": 1.855, "bond_order": 0.56, "charge": -0.64, "hydrogen_bonds_accepted": 0, "angle_from_the_leaving_atom": 102}, {"atoms": "Ge2–F3", "group": "F", "length_ang": 1.878, "bond_order": 0.53, "charge": -0.61, "hydrogen_bonds_accepted": 1, "angle_from_the_leaving_atom": 118}, {"atoms": "Ge2–H10", "group": "H", "length_ang": 1.586, "bond_order": 0.9, "charge": -0.16, "angle_from_the_leaving_atom": 141}]}], "ways_into_side_wells": [{"from": "intermediate 1", "to": "intermediate 3", "point": "saddle 3", "what": "Between the two ends of its descents, Ge2–O7 forms, Ge2–O5 breaks, H15 moves from O7 to O9 and H19 moves from O9 to O5.", "unstable_mode_per_cm": "704i", "that_mode_mostly_changes": ["O9–H19", "O5–H19"], "free_energy_at_25_C_kJ_per_mol": {"ωB97M-V": 32.9, "PBE0-D3(BJ)": 34.2, "r²SCAN-D4": 20.8, "LC-ωPBE-D3(BJ)": 39.0, "ωB97M-V in C-PCM": 22.4}, "energy_without_thermal_terms_by_ωB97M-V_kJ_per_mol": -32.0, "centre": "Ge2", "centre's_charge": 1.07, "centre's_neighbours": [{"atoms": "Ge2–Si4", "group": "SiH₃, which leaves", "length_ang": 2.375, "bond_order": 0.94, "charge": 0.45}, {"atoms": "Ge2–F1", "group": "F", "length_ang": 1.817, "bond_order": 0.56, "charge": -0.62, "hydrogen_bonds_accepted": 0, "angle_from_the_leaving_atom": 110}, {"atoms": "Ge2–F3", "group": "F", "length_ang": 1.912, "bond_order": 0.44, "charge": -0.63, "hydrogen_bonds_accepted": 1, "angle_from_the_leaving_atom": 95}, {"atoms": "Ge2–O5", "group": "OH(O)", "length_ang": 2.815, "bond_order": 0.09, "charge": -0.54, "hydrogen_bonds_accepted": 0, "angle_from_the_leaving_atom": 70}, {"atoms": "Ge2–O7", "group": "OH₂", "length_ang": 2.248, "bond_order": 0.28, "charge": -0.76, "hydrogen_bonds_accepted": 0, "angle_from_the_leaving_atom": 87}, {"atoms": "Ge2–H10", "group": "H", "length_ang": 1.524, "bond_order": 0.9, "charge": -0.1, "angle_from_the_leaving_atom": 143}], "other_changing_bonds": [{"atoms": "O5–H19", "length_ang": 1.182, "bond_order": 0.45}, {"atoms": "O7–H15", "length_ang": 1.046, "bond_order": 0.62}, {"atoms": "O9–H15", "length_ang": 1.491, "bond_order": 0.23}, {"atoms": "O9–H19", "length_ang": 1.244, "bond_order": 0.41}]}, {"from": "intermediate 1", "to": "intermediate 4", "point": "saddle 4", "what": "Between the two ends of its descents, Si4–O6 forms and Ge2–O6 breaks.", "unstable_mode_per_cm": "109i", "that_mode_mostly_changes": ["Si4–O6"], "free_energy_at_25_C_kJ_per_mol": {"ωB97M-V": 25.0, "PBE0-D3(BJ)": 27.8, "r²SCAN-D4": 21.0, "LC-ωPBE-D3(BJ)": 35.8, "ωB97M-V in C-PCM": 11.7}, "energy_without_thermal_terms_by_ωB97M-V_kJ_per_mol": -51.8, "centre": "Ge2", "centre's_charge": 1.06, "centre's_neighbours": [{"atoms": "Ge2–Si4", "group": "SiH₃(O), which leaves", "length_ang": 2.374, "bond_order": 0.9, "charge": 0.52}, {"atoms": "Ge2–F1", "group": "F", "length_ang": 1.833, "bond_order": 0.55, "charge": -0.63, "hydrogen_bonds_accepted": 0, "angle_from_the_leaving_atom": 114}, {"atoms": "Ge2–F3", "group": "F", "length_ang": 1.819, "bond_order": 0.57, "charge": -0.58, "hydrogen_bonds_accepted": 1, "angle_from_the_leaving_atom": 110}, {"atoms": "Ge2–O6", "group": "O(O)(Si)", "length_ang": 2.482, "bond_order": 0.19, "charge": -0.56, "hydrogen_bonds_accepted": 1, "angle_from_the_leaving_atom": 55}, {"atoms": "Ge2–H10", "group": "H", "length_ang": 1.536, "bond_order": 0.91, "charge": -0.1, "angle_from_the_leaving_atom": 130}], "other_changing_bonds": [{"atoms": "Si4–O6", "length_ang": 2.24, "bond_order": 0.19}]}], "net_reaction": {"about": "That bond's reaction with the neutral reagent, between separate molecules in the continuum with no explicit water, each at 1 mol/L but for water, which is pure. The path's own products may differ from these, as by taking up water. Against eight measured equilibria, ωB97M-V's net reactions are 28 kJ/mol (109%) too favourable for the four in which HF replaces a borate's OH, and 6 (47%) off on average for the rest.", "smiles": "OO + [F][GeH]([F])[SiH3] >> O + [F][GeH]([F])[O][SiH3]", "free_energy_at_25_C_kJ_per_mol": {"ωB97M-V": -441.2, "PBE0-D3(BJ)": -421.7, "r²SCAN-D4": -434.5, "LC-ωPBE-D3(BJ)": -436.9, "CCSD(T)": -451.6, "ωB97M-V in C-PCM": -439.5}, "energy_without_thermal_terms_by_ωB97M-V_kJ_per_mol": -457.5}, "other_saddles_or_held_points": {"about": "These are the structures' own B3LYP-D4 energies, with no thermal terms, above the reactants' complex. None is on the paths above.", "list": [{"between": ["intermediate 3", "an adduct"], "is_a_saddle": true, "energy_kJ_per_mol": -5.1, "changing_bonds_ang": ["O–H 1.29", "O–H 1.14"]}, {"between": ["intermediate 4", "an adduct"], "is_a_saddle": false, "energy_kJ_per_mol": -4.8, "changing_bonds_ang": ["Si–O 3.37"]}, {"between": ["intermediate 4", "intermediate 3"], "is_a_saddle": true, "energy_kJ_per_mol": 6.0, "changing_bonds_ang": ["Ge–O 2.15", "Si–O 2.87", "O–H 1.24", "O–H 1.06", "O–H 1.46", "O–H 1.18"]}, {"between": ["the reactants' complex", "an adduct"], "is_a_saddle": false, "energy_kJ_per_mol": 9.5, "changing_bonds_ang": ["Ge–O 3.46"]}, {"between": ["the reactants' complex", "intermediate 4"], "is_a_saddle": false, "energy_kJ_per_mol": 10.0, "changing_bonds_ang": ["Si–O 3.77"]}]}, "starts_in_the_search": 14125, "doubts": ["Some of these results are doubtful; see the notes after them."], "series": ["Ge–SiH₃, with H or F on the centre, in which what changes is the number of F groups on the centre", "GeHF₂–SiH₃ with each etchant"], "structures_ang": {"the separate cluster": ["F -2.261 0.226 0.529", "Ge -0.647 0.895 0.132", "F -0.197 1.539 1.743", "Si 0.812 -0.946 -0.356", "H -0.934 2.135 -0.721", "H 2.183 -0.404 -0.483", "H 0.347 -1.556 -1.623", "H 0.698 -1.888 0.780"], "the reactants' complex": ["F -1.996 1.097 -1.728", "Ge -0.358 1.047 -0.944", "F 0.365 2.281 -2.078", "Si -0.515 2.123 1.171", "O -0.811 -1.956 0.590", "O -1.548 -0.694 0.529", "O 1.646 -1.389 1.182", "O 2.242 1.038 0.141", "O -0.984 -2.844 -1.878", "H 0.273 -0.240 -1.463", "H 0.181 3.430 1.095", "H 0.098 1.269 2.209", "H -1.952 2.343 1.470", "H -2.373 -0.936 0.074", "H 1.695 -1.375 2.149", "H 0.666 -1.583 0.964", "H 2.785 0.888 -0.647", "H 2.094 0.134 0.527", "H -0.891 -2.497 -0.933", "H -0.619 -2.137 -2.431"], "held point 1": ["F 2.444 2.847 -1.588", "Ge 1.517 1.630 -0.643", "F 1.497 2.500 0.938", "Si -0.709 1.663 -1.526", "O -0.021 -1.075 0.864", "O 1.031 -1.824 1.551", "O -0.551 1.007 2.401", "O -2.132 -2.650 0.810", "O 0.587 -1.271 -1.681", "H 2.513 0.492 -0.423", "H -1.188 3.053 -1.326", "H -0.618 1.354 -2.969", "H -1.563 0.707 -0.796", "H 0.587 -2.135 2.357", "H -0.346 0.217 1.813", "H 0.096 1.675 2.122", "H -1.968 -3.282 0.095", "H -1.316 -2.058 0.821", "H 0.346 -1.239 -0.701", "H -0.205 -1.611 -2.121"], "intermediate 1": ["F -0.655 -1.373 1.266", "Ge 0.964 -0.300 1.659", "F 2.548 0.743 1.936", "Si -0.498 1.587 1.794", "O 1.713 -0.657 -0.028", "O 1.356 -1.924 -0.618", "O -0.501 -1.022 -2.383", "O 1.065 1.271 -1.887", "O -2.540 -0.985 -0.531", "H 1.367 -1.346 2.707", "H -1.467 1.369 2.899", "H -1.249 1.696 0.518", "H 0.238 2.852 2.037", "H 0.639 -1.666 -1.263", "H -0.094 -0.129 -2.386", "H -1.300 -0.939 -1.809", "H 1.795 1.393 -2.512", "H 1.409 0.638 -1.212", "H -2.919 -0.106 -0.379", "H -1.873 -1.105 0.192"], "saddle 1": ["F 3.594 0.127 -0.766", "Ge 1.816 0.446 -0.310", "F 1.307 -1.210 -0.908", "Si 1.751 0.664 2.119", "O 0.085 0.746 0.827", "O -1.399 0.909 0.836", "O -1.628 1.284 -1.875", "O -2.204 -1.683 0.612", "O -1.239 -1.488 -1.958", "H 1.480 1.369 -1.499", "H 3.212 0.550 2.494", "H 1.156 -0.477 2.861", "H 1.392 1.981 2.706", "H -1.583 1.245 -0.887", "H -0.765 1.640 -2.141", "H -1.435 -0.526 -2.052", "H -1.702 -0.038 0.864", "H -1.646 -2.312 1.094", "H -1.893 -1.731 -0.328", "H -0.299 -1.495 -1.689"], "intermediate 2": ["F -1.156 -1.309 -2.403", "Ge -2.005 0.409 -2.439", "F -2.566 0.243 -0.615", "Si 1.255 2.550 -0.129", "O 1.372 0.937 0.371", "O 0.971 0.898 1.771", "O -1.290 -0.394 1.649", "O -0.227 -2.898 1.145", "O 1.038 -1.581 -0.878", "H -0.625 1.140 -2.001", "H 1.751 2.515 -1.520", "H -0.141 3.025 -0.033", "H 2.132 3.376 0.732", "H 1.171 -0.696 -0.479", "H 0.079 0.411 1.717", "H -1.756 -0.165 0.811", "H 0.317 -2.498 0.418", "H -0.991 -1.328 1.530", "H 0.412 -3.165 1.823", "H 0.260 -1.471 -1.472"], "saddle 2": ["F 2.592 -1.318 0.586", "Ge 2.180 -0.087 1.975", "F 3.355 1.213 1.314", "Si 0.404 1.402 -1.954", "O 0.327 1.013 0.572", "O -0.571 1.643 -0.614", "O -1.488 -0.973 1.047", "O 0.347 -2.648 -0.291", "O -3.162 0.674 -0.339", "H 3.305 -0.717 2.964", "H 0.617 -0.041 -2.208", "H -0.357 2.018 -3.070", "H 1.708 2.083 -1.783", "H 1.176 -2.200 -0.023", "H -2.301 1.109 -0.536", "H -2.252 -0.524 0.608", "H -0.351 -2.122 0.151", "H -1.758 -1.138 1.963", "H -3.476 0.339 -1.193", "H -0.294 0.274 0.830"], "the products' complex": ["F -1.950 -0.031 0.760", "Ge -0.325 0.082 1.716", "F 1.348 0.264 2.603", "Si 1.969 -1.716 0.610", "O -2.332 0.682 -1.831", "O -0.183 1.798 1.145", "O -0.747 -1.680 -1.933", "O -0.087 2.326 -1.556", "O 0.422 -1.125 0.590", "H -1.014 -0.354 3.004", "H 2.978 -0.662 0.349", "H 2.286 -2.409 1.882", "H 2.028 -2.707 -0.494", "H 0.616 2.191 1.532", "H 0.693 1.873 -1.910", "H -0.378 -1.515 -1.040", "H -1.580 1.313 -1.895", "H -0.075 2.130 -0.587", "H -2.330 0.451 -0.877", "H -1.339 -0.910 -2.069"], "intermediate 3": ["F 2.123 -0.612 -0.729", "Ge 0.673 -1.179 0.479", "F -0.742 -1.805 1.767", "Si 0.940 0.697 1.929", "O -3.162 -1.497 0.897", "O -2.931 -2.121 -0.390", "O -0.789 1.617 -1.524", "O 1.926 1.799 -1.791", "O -0.566 -1.037 -0.853", "H 1.263 -2.591 0.521", "H 1.347 0.214 3.273", "H 1.956 1.657 1.430", "H -0.371 1.385 2.041", "H -2.284 -1.630 1.352", "H -1.210 1.775 -2.382", "H 0.175 1.792 -1.670", "H 2.075 0.907 -1.388", "H 2.321 2.426 -1.167", "H -0.685 -0.092 -1.128", "H -2.059 -1.707 -0.669"], "intermediate 4": ["F 0.601 -0.644 -3.779", "Ge -0.190 -0.265 -2.145", "F -0.242 -2.062 -1.603", "Si 1.725 1.405 -0.933", "O 0.701 0.911 0.384", "O 1.035 1.496 1.703", "O -2.243 -1.558 1.946", "O -2.166 0.942 0.650", "O 0.351 -1.851 1.073", "H -1.680 -0.228 -2.686", "H 2.637 2.230 -0.053", "H 1.221 2.398 -1.911", "H 2.659 0.424 -1.536", "H 1.881 1.962 1.530", "H -2.247 -1.481 2.912", "H -1.298 -1.729 1.707", "H -1.202 1.001 0.505", "H -2.274 0.090 1.127", "H 0.173 -2.138 0.154", "H 0.560 -0.902 0.956"], "saddle 3": ["F 1.076 -2.151 1.964", "Ge 0.398 -1.030 0.705", "F 0.621 -2.358 -0.654", "Si 2.116 0.401 -0.099", "O -0.740 1.031 -0.838", "O -1.998 0.528 -1.376", "O 0.146 0.419 2.405", "O -1.069 -1.726 -2.648", "O -1.352 2.095 1.250", "H -1.113 -1.213 0.768", "H 3.381 0.008 0.577", "H 1.812 1.812 0.224", "H 2.267 0.214 -1.560", "H -1.697 -0.285 -1.856", "H -0.476 1.168 2.023", "H -0.344 0.011 3.137", "H -0.555 -1.485 -3.434", "H -0.402 -2.024 -1.989", "H -1.071 1.588 0.150", "H -1.000 2.997 1.250"], "saddle 4": ["F -3.271 -0.325 -1.940", "Ge -1.805 0.035 -0.901", "F -0.646 0.037 -2.304", "Si -1.853 2.186 0.102", "O 1.235 1.504 0.070", "O -0.027 0.972 0.555", "O 1.952 -0.615 -1.538", "O 0.524 -0.982 2.193", "O 1.701 -2.599 0.359", "H -1.580 -1.340 -0.255", "H -2.018 2.157 1.574", "H -0.871 3.136 -0.471", "H -3.175 2.768 -0.346", "H 0.317 -0.186 1.603", "H 1.074 -0.561 -1.961", "H 1.569 0.771 -0.506", "H 1.113 -0.644 2.884", "H 1.319 -2.049 1.094", "H 2.563 -2.897 0.687", "H 1.881 -1.367 -0.900"]}, "notes_on_the_results": {"doubts": ["By ωB97M-V, the way into intermediate 3 is within 4 kJ/mol of the highest top still to be crossed, so it's uncertain whether that minimum is reached. Without it the barrier is 50 kJ/mol."]}, "run_times": ["search by a learned potential (OrbMol-v2) plus a model of solvation, 3 runs (12 to 20 atoms): 128 to 1,387 s each on 16 vCPUs (AMD EPYC).", "convergence of saddles, with the descents to their ends, by B3LYP-D4 in C-PCM water, in PySCF, 16 runs (20 atoms): 220 to 1,592 s each on 8 vCPUs (AMD EPYC, Intel Xeon).", "relaxation of the lowest candidates by B3LYP-D4 in C-PCM water, in PySCF, 6 runs (20 atoms): 142 to 505 s each on 8 vCPUs (AMD EPYC, Intel Xeon).", "search by a learned potential (OrbMol-v2) plus a model of solvation, 2 runs (20 atoms): 281 to 412 s each on 32 vCPUs (AMD EPYC).", "vibrations by B3LYP-D4 in C-PCM water, in PySCF, 11 runs (20 atoms): 363 to 656 s each on 16 vCPUs (AMD EPYC, Intel Xeon).", "def2-TZVPD single points in PySCF, in four functionals in SMD water, and in ωB97M-V also in C-PCM and a vacuum, 22 runs (3 to 20 atoms): 18 to 821 s each on 4 vCPUs (AMD EPYC, Intel Xeon).", "search by a learned potential (OrbMol-v2) plus a model of solvation, 4 runs (3 to 9 atoms): 10 to 173 s each on 4 vCPUs (AMD EPYC, Intel Xeon).", "relaxation of the lowest candidates by B3LYP-D4 in C-PCM water, in PySCF, 7 runs (3 to 12 atoms): 17 to 306 s each on 4 vCPUs (AMD EPYC).", "vibrations by B3LYP-D4 in C-PCM water, in PySCF, 6 runs (3 to 12 atoms): 7 to 170 s each on 4 vCPUs (AMD EPYC).", "search by a learned potential (OrbMol-v2) plus a model of solvation, with no result as it stopped with an error: 42 s on 16 vCPUs (Intel Xeon)."]}